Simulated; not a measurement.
{"material": "amorphous SiO₂/largely crystalline HfO₂ with an oxide layer of 50% Ge and 50% Pm", "family": "dipole layers between amorphous silica and largely crystalline hafnia", "design": {"dopant": "Pm", "codopant": "Ge", "share": 50}, "added_cations_1e14_per_cm2": {"Ge": 3.63, "Pm": 3.63}, "method": "Learned potentials made this structure. NEP89 quenched the two films, and PET-MAD relaxed them, and then, with every mass set to 25 u, melted the middle of the stack at 5000 K, held it at 3200 K for 4.5 ps, cooled it to 1400 K in 9 ps and then to 100 K, and relaxed it. r²SCAN in our DFT code at 500 eV (PAW, Γ point, dipole correction) then relaxed it for up to 12 steps, towards 0.12 eV/Å. Atoms tagged 0 stayed where the potentials put them, and those tagged 2 moved as one body. The undoped stacks' and crystalline oxides' values were calculated beforehand in our DFT code, with the same PAW files. A threshold shift is the vacuum step of a blank, which is the same stack with a layer of HfO₂, less this stack's. The learned potential is poor for open 4f shells, so it melted La in place of Pm, and only the DFT relaxation tells the two apart. There Pm is trivalent, with its 4f electrons held in the core, so their levels are left out of the gap.", "check_against_measurements": "This method missed its check: for six elements, differences between mean shifts were 0.32 V off, where 0.25 was allowed and predicting no change gives 0.44. That supports a large change's direction, and not its size. The other quantities are unchecked. No measured shift was compared for Ge. No measured shift was compared for Pm.", "limits": "There is no silicon channel, gate metal or fixed charge, and the layer was put at the interface by hand. The potentials have no explicit long-range electrostatics. PET-MAD's energies favour large dipoles more than r²SCAN's do, so it probably exaggerates differences between layers. The slab's free faces can set its gap. The melt's height is fixed by an assumed volume for each oxide, which the added thickness mostly repeats.", "note": "This is one small glass. Its step scatters from glass to glass by 0.6 to 1.2 V, depending on the layer, so only the mean of many is a prediction. A state's shares are as our DFT code divides it among the atoms, and another division would give other shares.", "caution": "Some of these results are doubtful; see the notes after them.", "zero_of_the_shifts": "The blank only adds HfO₂ to HfO₂, which should shift nothing, yet its vacuum step lies 0.26 ± 0.05 V from that of the stack with no layer, for an unknown cause. So the zero of these shifts is unsure by about that much, and those from the blank were mostly more negative than the measured ones. This layer's mean shift is negative from the blank and positive from the stack with no layer, so the calculation doesn't show which way it moves a threshold.", "threshold_shift_of_all_cells_V": {"mean": -0.233, "standard_error": 0.072, "cells": 126, "mean_from_the_stack_with_no_layer": 0.036}, "r2SCAN": {"vacuum_step_hafnia_less_silica_eV": -0.98, "slab_gap_eV": 3.999, "highest_filled_state_shares": {"Si": 0.0, "O": 0.95, "Hf": 0.05, "Pm": 0.0, "Ge": 0.0}, "lowest_empty_state_shares": {"Si": 0.02, "O": 0.56, "Hf": 0.26, "Pm": 0.1, "Ge": 0.06}, "threshold_shift_V": -0.425, "largest_force_left_eV_per_angstrom": 0.693, "dopants": {"Ge": {"effective_coordination_number": 3.9, "oxygen_bond_angstrom": 1.749, "share_of_its_oxygens_on_Si": 0.07, "share_of_its_oxygens_on_Hf": 0.43}, "Pm": {"effective_coordination_number": 4.33, "oxygen_bond_angstrom": 2.303, "share_of_its_oxygens_on_Si": 0.35, "share_of_its_oxygens_on_Hf": 0.29}}, "Si_O_Si_bridges": 45, "oxygens_on_one_Si": 6, "O_O_bonds": 0}, "structure_from_the_learned_potentials": {"cell_angstrom": [10.5, 10.5, 29.0], "elements": "Si O Si O O Si Si O Si O O O O Si O Si O O O O Si O Si O O Si Si Si O O O O Si O O Si O O O Si O O O Si O Si O O O O O O O Si Si O O O O O O O Si Si Si O Si O O Si O O O Hf O O O Hf Hf O Hf O O O O O O O O O O Hf O O O Hf O O O Hf O O O O O Hf O O O Hf O Hf O Hf Hf O Hf O O O O O Hf Hf O Hf Hf O O O Hf O Hf Hf O O Hf O O O Hf O Hf Hf O O O O Pm O Pm O O O O O Pm Ge O Ge O Pm Ge O Ge O", "tags": "0000110001101111111110100001111010101101010011010100110011100000000011001221112122121221222111111121221122212212212212111222111122122112212221111111111111111111111111", "positions_angstrom": [[4.75, 7.036, 8.496], [2.42, 5.132, 5.75], [0.911, 1.338, 6.015], [9.968, 1.146, 5.246], [8.241, 0.908, 11.812], [7.195, 5.52, 9.11], [4.015, 5.354, 6.127], [6.361, 6.863, 8.706], [9.177, 10.267, 5.679], [10.266, 7.756, 9.801], [5.656, 0.562, 11.686], [8.077, 5.046, 7.848], [8.615, 1.283, 16.682], [4.189, 0.585, 10.885], [6.015, 4.574, 9.744], [0.184, 7.386, 11.378], [2.172, 4.135, 10.489], [1.811, 7.668, 11.51], [4.568, 0.697, 9.299], [2.057, 8.884, 9.225], [1.464, 4.733, 9.172], [4.184, 5.686, 7.736], [2.901, 8.374, 10.516], [8.884, 2.545, 7.96], [4.571, 6.675, 5.339], [6.017, 2.934, 6.102], [1.333, 4.062, 6.343], [6.871, 1.551, 11.217], [3.831, 9.515, 18.347], [7.095, 7.226, 14.202], [4.095, 7.395, 9.954], [9.097, 10.41, 7.319], [9.596, 4.742, 10.736], [2.568, 8.235, 5.358], [3.265, 1.846, 11.222], [8.727, 3.839, 6.987], [9.716, 8.237, 12.317], [7.01, 1.393, 9.611], [7.56, 3.459, 5.898], [6.766, 5.702, 13.745], [10.188, 4.301, 6.35], [6.636, 3.043, 11.752], [1.618, 2.688, 5.509], [0.97, 7.788, 8.711], [1.688, 6.315, 8.855], [9.702, 1.597, 11.291], [4.386, 8.223, 7.435], [9.426, 3.226, 11.311], [6.209, 0.022, 7.354], [9.835, 0.952, 9.796], [0.701, 8.116, 7.177], [10.209, 9.089, 5.158], [10.374, 4.538, 9.342], [2.945, 3.376, 11.702], [6.171, 10.5, 5.724], [0.667, 1.459, 7.614], [10.456, 5.779, 11.645], [4.342, 4.18, 11.827], [6.796, 6.074, 18.043], [5.818, 1.536, 5.263], [7.659, 10.104, 5.149], [1.819, 3.884, 7.865], [4.148, 8.184, 5.813], [5.887, 1.155, 8.464], [1.2, 8.951, 5.872], [4.926, 4.071, 5.71], [9.696, 1.158, 8.205], [5.078, 9.391, 5.223], [8.244, 5.569, 10.359], [5.84, 4.413, 11.346], [1.77, 10.483, 5.884], [5.759, 2.565, 7.673], [4.254, 7.788, 20.13], [4.43, 2.536, 23.427], [0.429, 9.539, 21.839], [6.719, 7.864, 20.204], [4.402, 0.936, 19.865], [5.43, 9.524, 19.778], [7.096, 7.786, 22.324], [1.247, 9.194, 18.028], [4.432, 6.034, 23.426], [3.286, 0.786, 23.849], [1.636, 0.727, 20.12], [5.728, 7.784, 23.797], [1.583, 7.862, 20.226], [0.432, 6.038, 21.839], [5.68, 9.538, 21.84], [1.513, 6.098, 18.284], [0.477, 4.285, 23.794], [8.206, 2.536, 22.035], [8.208, 6.036, 22.034], [2.941, 4.365, 18.501], [6.865, 4.421, 20.134], [8.194, 4.909, 13.672], [6.522, 9.772, 18.044], [5.568, 6.162, 19.714], [0.472, 7.467, 15.905], [3.364, 0.899, 16.424], [8.536, 4.286, 23.847], [0.037, 5.869, 19.692], [5.677, 2.537, 21.84], [3.288, 7.787, 23.848], [1.588, 2.558, 18.216], [2.487, 4.568, 16.401], [0.426, 2.535, 21.836], [9.681, 2.535, 23.423], [3.285, 4.286, 23.851], [10.475, 4.1, 15.185], [5.727, 4.285, 23.796], [9.684, 9.535, 23.427], [3.678, 1.129, 13.959], [9.681, 6.035, 23.424], [0.48, 0.787, 23.796], [7.94, 4.438, 18.223], [1.844, 4.286, 22.323], [2.958, 9.537, 22.037], [3.024, 0.966, 18.405], [5.68, 6.035, 21.839], [7.796, 3.994, 16.281], [9.582, 7.6, 19.807], [9.648, 5.534, 17.69], [8.538, 0.788, 23.851], [4.432, 9.536, 23.425], [7.094, 0.786, 22.325], [4.046, 6.172, 18.186], [0.061, 9.284, 19.736], [0.684, 5.572, 16.404], [8.673, 2.179, 14.2], [2.955, 2.537, 22.038], [2.959, 6.035, 22.037], [5.524, 2.666, 19.736], [5.728, 0.788, 23.798], [1.844, 0.785, 22.322], [2.892, 7.784, 18.692], [4.356, 4.375, 19.975], [8.206, 9.536, 22.043], [1.846, 7.786, 22.322], [6.872, 0.692, 20.23], [8.537, 7.783, 23.85], [0.479, 7.787, 23.795], [7.094, 4.286, 22.322], [7.069, 2.522, 18.421], [7.94, 0.632, 18.418], [0.36, 2.421, 19.765], [6.315, 5.738, 12.161], [9.522, 3.999, 19.61], [7.88, 9.896, 14.701], [1.571, 4.28, 20.158], [7.701, 8.908, 12.709], [5.156, 9.192, 15.397], [1.195, 1.569, 14.285], [0.358, 1.158, 12.259], [0.524, 10.298, 15.467], [9.643, 0.72, 19.502], [3.55, 9.655, 11.253], [5.621, 4.996, 14.613], [6.935, 8.099, 16.479], [7.738, 1.061, 15.22], [4.182, 2.756, 18.075], [0.132, 9.077, 16.583], [2.352, 3.419, 13.191], [4.141, 3.423, 15.049], [4.534, 0.279, 15.236], [5.994, 1.466, 15.302], [8.777, 3.812, 14.886], [9.142, 9.195, 17.55]]}, "structure_after_r2SCAN": {"cell_angstrom": [10.5, 10.5, 29.0], "elements": "Si O Si O O Si Si O Si O O O O Si O Si O O O O Si O Si O O Si Si Si O O O O Si O O Si O O O Si O O O Si O Si O O O O O O O Si Si O O O O O O O Si Si Si O Si O O Si O O O Hf O O O Hf Hf O Hf O O O O O O O O O O Hf O O O Hf O O O Hf O O O O O Hf O O O Hf O Hf O Hf Hf O Hf O O O O O Hf Hf O Hf Hf O O O Hf O Hf Hf O O Hf O O O Hf O Hf Hf O O O O Pm O Pm O O O O O Pm Ge O Ge O Pm Ge O Ge O", "tags": "0000110001101111111110100001111010101101010011010100110011100000000011001221112122121221222111111121221122212212212212111222111122122112212221111111111111111111111111", "positions_angstrom": [[4.75, 7.036, 8.496], [2.42, 5.132, 5.75], [0.911, 1.338, 6.015], [9.968, 1.146, 5.246], [8.254, 0.946, 11.803], [7.214, 5.537, 9.106], [4.015, 5.354, 6.127], [6.361, 6.863, 8.706], [9.177, 10.267, 5.679], [10.265, 7.788, 9.792], [5.71, 0.503, 11.666], [8.077, 5.046, 7.848], [8.432, 1.436, 16.499], [4.223, 0.566, 10.904], [6.078, 4.542, 9.709], [0.163, 7.434, 11.379], [2.049, 4.042, 10.542], [1.797, 7.695, 11.501], [4.574, 0.713, 9.31], [2.074, 8.873, 9.199], [1.445, 4.712, 9.193], [4.184, 5.686, 7.736], [2.898, 8.366, 10.501], [8.884, 2.545, 7.96], [4.571, 6.675, 5.339], [6.017, 2.934, 6.102], [1.333, 4.062, 6.343], [6.871, 1.563, 11.208], [3.772, 9.912, 18.258], [6.907, 7.432, 14.08], [4.095, 7.38, 9.951], [9.097, 10.41, 7.319], [9.581, 4.796, 10.726], [2.568, 8.235, 5.358], [3.332, 1.842, 11.28], [8.727, 3.839, 6.987], [9.725, 8.315, 12.317], [7.019, 1.394, 9.603], [7.56, 3.459, 5.898], [6.692, 5.86, 13.69], [10.188, 4.301, 6.35], [6.528, 3.029, 11.747], [1.618, 2.688, 5.509], [0.97, 7.788, 8.711], [1.683, 6.303, 8.882], [9.693, 1.664, 11.265], [4.386, 8.223, 7.435], [9.354, 3.278, 11.271], [6.209, 0.022, 7.354], [9.818, 0.968, 9.79], [0.701, 8.116, 7.177], [10.209, 9.089, 5.158], [10.349, 4.566, 9.327], [2.98, 3.384, 11.717], [6.171, 10.5, 5.724], [0.667, 1.459, 7.614], [10.448, 5.824, 11.638], [4.278, 4.304, 11.624], [6.831, 6.435, 17.911], [5.818, 1.536, 5.263], [7.659, 10.104, 5.149], [1.819, 3.884, 7.865], [4.148, 8.184, 5.813], [5.887, 1.155, 8.464], [1.2, 8.951, 5.872], [4.926, 4.071, 5.71], [9.696, 1.158, 8.205], [5.078, 9.391, 5.223], [8.256, 5.654, 10.342], [5.82, 4.437, 11.305], [1.77, 10.483, 5.884], [5.759, 2.565, 7.673], [4.285, 8.137, 19.969], [4.478, 2.875, 23.32], [0.478, 9.878, 21.732], [6.747, 8.196, 20.116], [4.422, 1.32, 19.725], [5.43, 9.87, 19.669], [7.144, 8.125, 22.217], [1.17, 9.412, 17.864], [4.481, 6.373, 23.319], [3.335, 1.125, 23.742], [1.67, 1.053, 19.987], [5.777, 8.123, 23.689], [1.656, 8.197, 20.111], [0.48, 6.377, 21.731], [5.729, 9.877, 21.733], [1.548, 6.414, 18.166], [0.525, 4.624, 23.686], [8.254, 2.875, 21.928], [8.257, 6.375, 21.926], [2.973, 4.723, 18.42], [6.903, 4.782, 20.02], [8.198, 5.219, 13.677], [6.555, 10.042, 17.99], [5.617, 6.519, 19.598], [0.586, 7.641, 15.704], [3.28, 1.3, 16.187], [8.585, 4.625, 23.739], [0.085, 6.214, 19.579], [5.726, 2.876, 21.733], [3.337, 8.126, 23.741], [1.617, 2.914, 18.126], [2.547, 4.856, 16.32], [0.475, 2.874, 21.729], [9.73, 2.874, 23.316], [3.334, 4.626, 23.744], [10.445, 4.308, 15.116], [5.776, 4.624, 23.689], [9.733, 9.874, 23.32], [3.601, 0.48, 13.743], [9.729, 6.374, 23.316], [0.528, 1.126, 23.688], [7.983, 4.793, 18.121], [1.893, 4.625, 22.216], [3.007, 9.876, 21.929], [3.045, 1.348, 18.263], [5.729, 6.374, 21.732], [7.83, 4.237, 16.244], [9.644, 7.962, 19.691], [9.698, 5.839, 17.599], [8.587, 1.127, 23.744], [4.48, 9.875, 23.318], [7.143, 1.125, 22.218], [4.085, 6.497, 18.087], [0.148, 9.619, 19.657], [0.719, 5.782, 16.27], [8.397, 2.466, 14.044], [3.004, 2.876, 21.931], [3.007, 6.374, 21.929], [5.567, 3.018, 19.633], [5.777, 1.127, 23.691], [1.893, 1.124, 22.214], [2.917, 8.118, 18.53], [4.388, 4.695, 19.878], [8.255, 9.875, 21.935], [1.895, 8.125, 22.215], [6.888, 1.031, 20.134], [8.586, 8.122, 23.743], [0.527, 8.126, 23.687], [7.142, 4.625, 22.215], [7.112, 2.854, 18.348], [7.911, 0.961, 18.314], [0.373, 2.751, 19.659], [6.281, 5.769, 12.098], [9.56, 4.318, 19.516], [7.639, 10.123, 14.515], [1.6, 4.614, 20.062], [7.709, 9.015, 12.644], [5.014, 9.294, 15.705], [1.55, 1.296, 14.004], [0.408, 1.276, 12.164], [0.44, 10.463, 15.302], [9.692, 1.012, 19.279], [3.56, 9.644, 11.209], [5.6, 5.072, 14.55], [6.962, 8.369, 16.369], [7.552, 1.287, 15.037], [4.236, 3.121, 17.891], [0.101, 9.206, 16.385], [2.588, 3.356, 13.284], [4.128, 3.616, 15.206], [4.457, 0.312, 15.204], [5.784, 1.623, 15.142], [8.755, 4.022, 14.808], [9.034, 9.216, 17.143]]}, "notes_on_the_results": {"known_limit": "Where our DFT code holds a lanthanide's 4f shell in the core, it uses pslibrary's PAW files with an added f projector. That projector was set by agreement with VASP, so a repeat in VASP isn't wholly independent. "}, "run_times": ["melt and quench of 2 cells with the learned potential PET-MAD, 64 runs (166 atoms): 2,229 to 7,440 s each on 4 vCPUs (AMD EPYC, Intel Xeon).", "r²SCAN relaxation in our DFT code, 127 runs (166 atoms): 146 to 2,264 s each on 16 vCPUs (AMD EPYC, Intel Xeon).", "HSE06 single point in our DFT code, 4 runs (166 atoms): 524 to 1,050 s each on 16 vCPUs (AMD EPYC, Intel Xeon)."]}